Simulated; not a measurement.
{"formula": "Pd", "space_group": "Fm-3m", "property": "the thermal expansion, the Grüneisen parameter, and the volume and bulk modulus when warm", "method": {"name": "quasi-harmonic phonons, starting from the crystal as relaxed in r²SCAN", "program": "The DFT code; the learned potential PET-OMat", "settings": {"functional": "r2SCAN", "axes": false}, "run_in": "r²SCAN", "by_quantity": ["bulk modulus: r²SCAN, Reuss's bound at 300 K", "Grüneisen parameter, linear thermal expansion: r²SCAN, quasi-harmonic to first order, at 300 K", "heat capacity: r²SCAN, quasi-harmonic to first order, at constant pressure, with the electrons' part, if any, at 300 K", "mean linear thermal expansion: r²SCAN, quasi-harmonic to first order"], "in_general": "Phonons at a few wavevectors are calculated with the crystal pulled and pushed, after relaxing it in the chosen functional. Grüneisen's relation gives the expansion, at the volume of 0 K. Further anharmonicity and magnetic disorder are left out. For 50 simple crystals at 300 K, PBEsol and r²SCAN were typically 5–10% off measurement, and one time in ten a quarter off (Adachi, 2009; Corruccini and Gniewek, 1961; others). The DFT code gives the forces and stresses. Our own scripts take the compliance and the phonons by finite differences, and sum over the modes. Learned potentials, on structures that they relaxed, usually guide the choice of wavevectors and swelling.", "caveats": ["Learned potentials only chose its wavevectors and screened its stability.", "Here the full approximation takes each frequency as a straight line in the strain. In our test on seven cubic crystals, a fifth to a third of its rise over the first-order value came from that simplification.", "This first-order formula was chosen here over the full quasi-harmonic one because it matched measured expansions better, and this crystal may have been among those compared."]}, "notes": ["Thermal expansion, quasi-harmonic to first order, in the DFT code with r²SCAN. The phonons are frozen waves at 6 special wavevectors, in supercells of up to 6 atoms, with the crystal pulled and pushed by up to 0.8%. The wavevectors were chosen by the learned potential PET-OMat, which gives 13.0 × 10⁻⁶/K for the mean coefficient, on a structure that the potential relaxed and DFT didn't. In our tests such a set typically missed a denser one's mean coefficient by 1%, and one time in ten by 4%."], "structure": {"cell": {"a": 3.912}, "sites": [["Pd", "4a", 0, 0, 0]], "relaxed_in": "r²SCAN", "starting_structure": "a measured one from the Crystallography Open Database"}, "values": {"mean_linear_thermal_expansion_at_300_K_by_r²SCAN_in_10⁻⁶/K": 12.0, "mean_linear_thermal_expansion_from_300_to_1000_K_by_r²SCAN_in_10⁻⁶/K": 12.3, "mean_Grüneisen_parameter_at_300_K_by_r²SCAN": 2.33, "thermal_pressure_coefficient_at_300_K_by_r²SCAN_in_MPa/K": 6.42, "Reuss_bulk_modulus_at_300_K_by_r²SCAN_in_GPa": "171.4 (and 181.4 at 0 K without vibrations)", "heat_capacity_at_constant_pressure_at_300_K_by_r²SCAN_in_J/(K·mol_of_atoms)": 25.6, "volume_at_300_K_with_vibrations_by_r²SCAN_in_Å³_per_atom": "15.15 (and 14.97 without them)", "mean_linear_thermal_expansion_at_300_K_in_the_full_quasi-harmonic_approximation_by_r²SCAN_in_10⁻⁶/K": 13.1, "share_of_the_positive_part_of_the_expansion_at_300_K_that_modes_with_a_negative_Grüneisen_parameter_cancel_by_r²SCAN_in_%": 0}, "notes_on_the_results": {"notes": ["At 300 K the mean linear coefficient is 12.0 × 10⁻⁶/K. The mean coefficient is 8.8 at 100 K, 11.4 at 200 K, 12.2 at 400 K, 12.3 at 500 K, 12.4 at 700 K, 12.4 at 1000 K and 12.4 at 1300 K, and averages 12.3 from 300 to 1000 K. The modes and the stiffness are kept as at 0 K, so a real crystal's coefficient usually rises further when hot.", "At 300 K the coefficient is the mean Grüneisen parameter, 2.33, times the heat capacity, 2.76 J/(K cm³), over three times the bulk modulus, 178.1 GPa by Reuss's bound, all at the volume that zero-point motion gives at 0 K. The first two multiply to the thermal pressure coefficient, by which the pressure rises at fixed volume: 6.42 MPa/K. The full quasi-harmonic approximation, which lets the crystal soften as it swells, gives 13.1 × 10⁻⁶/K, which is no surer. Here the full approximation takes each frequency as a straight line in the strain. In our test on seven cubic crystals, a fifth to a third of its rise over the first-order value came from that simplification.", "The lowest third of the modes, at 93 cm⁻¹ on average, have a Grüneisen parameter of 2.21, and add 3.7 × 10⁻⁶/K to the mean coefficient. For the middle third (139 cm⁻¹) those are 2.46 and 4.1, and for the highest (190 cm⁻¹) 2.64 and 4.2. In our test, a finer set of wavevectors typically moved such a parameter by under 0.1, but by up to 0.4, and a frequency by up to 6%. No mode at these wavevectors has a negative Grüneisen parameter.", "Zero-point motion changes the static crystal's volume by +0.39%, and warming to 300 K by a further +0.79%, which makes 15.15 Å³ per atom. That takes the bulk modulus from the static crystal's 181.4 GPa to 171.4. The heat capacity at 300 K is 25.0 J/(K·mol of atoms) at constant volume, and 25.6 at constant pressure. Of each, 1.1 is the electrons'.", "The calculated modes' frequencies follow, in cm⁻¹ at the volume of 0 K, with each one's Grüneisen parameter under an even pressure in brackets. At q = (1/6, 1/6, 1/6), which stands for 7.4% of the zone: 2 × 45 (1.97), 112 (2.54). At L, which stands for 3.7% of the zone: 2 × 105 (2.08), 219 (2.65). At q = (1/2, 1/6, 1/6), which stands for 22.2% of the zone: 95 (2.25), 102 (2.32), 174 (2.59). At q = (1/2, 1/2, 1/6), which stands for 22.2% of the zone: 98 (2.16), 130 (2.51), 199 (2.66). At q = (5/6, 1/6, 1/6), which stands for 22.2% of the zone: 137 (2.36), 149 (2.52), 201 (2.62). At q = (5/6, 1/2, 1/6), which stands for 22.2% of the zone: 125 (2.31), 160 (2.65), 191 (2.68). Here q is in the reciprocal axes of the conventional cell.", "In DFT the crystal is stable at the wavevectors that were calculated, near the volume that zero-point motion gives it, and hasn't been tested elsewhere. The electrons are smeared by 0.25 eV, which can hide an instability that comes from states near the Fermi level. The crystal is stable throughout the zone in the learned potential PET-OMat, on a structure that the potential relaxed and DFT didn't. Left out are defects, melting and other changes of phase, and any anharmonicity beyond the modes' shift with strain. The spins keep their order at 0 K, so what its loss does to the volume, which makes Invar and other magnets shrink, is left out too."], "on_the_method": {"caveats": ["The wavevectors were chosen by the learned potential PET-OMat, which gives 13.0 × 10⁻⁶/K for the mean coefficient, on a structure that the potential relaxed and DFT didn't. In our tests such a set typically missed a denser one's mean coefficient by 1%, and one time in ten by 4%.", "For the middle third (139 cm⁻¹) those are 2.46 and 4.1, and for the highest (190 cm⁻¹) 2.64 and 4.2. In our test, a finer set of wavevectors typically moved such a parameter by under 0.1, but by up to 0.4, and a frequency by up to 6%."]}}, "run_times": {"this_calculation": ["The learned potential PET-OMat, relaxation, and quasi-harmonic phonons in supercells (1-atom unit cell): 17 s on 4 vCPUs (Intel Xeon).", "r²SCAN single point, 13 runs (spin-polarised): from 6 s (1 atom, 24×24×24 k-mesh) to 2.4 min (6 atoms, 288 k-points) on 4 vCPUs, summing to 9.8 min.", "r²SCAN single point, 5 runs (6 atoms, spin-polarised): from 24 s (300 k-points) to 59 s (336 k-points) on 16 vCPUs, summing to 3.1 min.", "Together these used 90 vCPU-minutes."]}}